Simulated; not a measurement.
{"formula": "Sc5TiAu4", "space_group": "P4/mmm", "property": "relaxed structure and formation energy", "method": {"name": "r²SCAN", "program": "our DFT code", "known_error": "On alloys and other crystals with few anions or none in our tests, it missed measured formation enthalpies by 0.05 eV per atom and volumes by 1.5% on average. Its competing phases and elements may have used any of our builds. Put on one zero, their energies agreed within 0.13 meV per atom in nine of ten, but about one magnetic run in fifty ended in another state."}, "notes": ["The values with spin–orbit coupling rest on a further run, with no atom moved and the spins started along c. All the others leave it out. In our tests on six compounds, our DFT code and VASP differed by 0.01 eV per atom on average in the coupling's effect on the formation energy.", "The hull is built from a list of measured and predicted phases of these elements, in the same method. Most of those were relaxed by a learned potential and then loosely by DFT, which in a few left the potential's cell as it was.", "In our tests the cohesive energies of 22 transition metals missed by 0.4 eV per atom on average, and a compound carries its elements' errors in proportion.", "The states at the Fermi level are averaged over about 0.1 eV.", "A label such as Sc1 counts that element's sites, in the structure's order.", "The formation energy is relative to hcp Sc (ferromagnetic in r²SCAN, unlike the real metal; the moments lower that metal by about 40 meV per Sc atom), ω-Ti (lower in r²SCAN than its usual form) and fcc Au.", "Our list of phases has no other structure of this formula, so none was compared.", "r²SCAN can give a metal moments that are too large, or that the real one lacks, and can choose the wrong order."], "structure": {"cell": {"a": 3.357, "c": 17.533}, "sites": [["Sc", "1a", 0, 0, 0], ["Sc", "2g", 0, 0, 0.1952], ["Sc", "2g", 0, 0, 0.3907], ["Ti", "1d", 0.5, 0.5, 0.5], ["Au", "2h", 0.5, 0.5, 0.0981], ["Au", "2h", 0.5, 0.5, 0.2941]], "relaxed_in": "r²SCAN", "before_relaxation": {"source": "a guess, made by putting other elements into a known structure and scaling its cell", "space_group": "P4/mmm", "cell": {"a": 3.301, "c": 18.099}, "sites": [["Sc", "1a", 0, 0, 0], ["Sc", "2g", 0, 0, 0.1868], ["Sc", "2g", 0, 0, 0.3729], ["Ti", "1d", 0.5, 0.5, 0.5], ["Au", "2h", 0.5, 0.5, 0.0928], ["Au", "2h", 0.5, 0.5, 0.2787]]}}, "values": {"formation_energy_eV_per_atom": -0.663, "energy_above_hull_meV_per_atom": 76, "cohesive_energy_eV_per_atom": 4.51, "band_gap_eV": 0.0, "states_at_fermi_level_per_eV_per_atom": 0.68, "unenhanced_sommerfeld_coefficient_mJ_per_K2_per_mol_of_atoms": 1.6, "density_g_per_cm3": 8.91, "volume_Å3_per_atom": 19.75, "magnetic_order": "antiferromagnetic", "kind_of_order_is_decided_in_this_method": true, "net_moment_μB_per_formula_unit": 0.0, "formation_energy_with_spin_orbit_eV_per_atom": -0.689, "band_gap_with_spin_orbit_eV": 0.0, "states_at_fermi_level_with_spin_orbit_per_eV_per_atom": 0.71, "dimensions_of_bonding": 3, "is_polar": false, "nearest_neighbours_Å": {"Sc–Au": 2.92, "Sc–Ti": 3.05}, "neighbours": {"Sc1": "8 Au at 2.93 Å and 6 Sc (4 at 3.36 and 2 at 3.42 Å)", "Sc2": "8 Au (4 at 2.92 and 4 at 2.94 Å) and 6 Sc (4 at 3.36, 1 at 3.42 and 1 at 3.43 Å)", "Sc3": "4 Au at 2.92 Å, 4 Ti at 3.05 Å and 5 Sc (4 at 3.36 and 1 at 3.43 Å)", "Ti": "8 Sc at 3.05 Å and 4 Ti at 3.36 Å", "Au1": "8 Sc (4 at 2.92 and 4 at 2.93 Å) and 6 Au (4 at 3.36 and 2 at 3.44 Å)", "Au2": "8 Sc (4 at 2.92 and 4 at 2.94 Å) and 5 Au (4 at 3.36 and 1 at 3.44 Å)"}, "shortest_distances_of_other_pairs_Å": {"Ti–Au": 3.61}, "lowest_mixture_of_other_formulas": [{"formula": "ScAu", "space_group": "Cmcm", "share_of_atoms": 0.467, "formation_energy_eV_per_atom": -0.86, "structure_is_by_analogy": true}, {"formula": "Sc2Au", "space_group": "Pnma", "share_of_atoms": 0.4, "formation_energy_eV_per_atom": -0.715, "structure_is_from": "the Materials Project"}, {"formula": "Ti3Au", "space_group": "Pm-3n", "share_of_atoms": 0.133, "formation_energy_eV_per_atom": -0.387, "structure_is_from": "the Materials Project"}], "energy_above_that_mixture_meV_per_atom": 76}, "notes_on_the_results": {"notes": ["DFT reaches this structure both by itself and after a learned potential has taken the relaxation's first steps. No distortion of lower symmetry was looked for, except any that an order of spins or orbitals brings, so the crystal may be unstable against one.", "The ScAu in the mixture lies 5 meV per atom below a measured form, which is in space group Pm-3m (COD 1510291)."]}, "run_times": {"relaxation_and_ground_state": ["The learned potential PET-MAD, first guess at the structure, which DFT may not use (10 atoms): 10 s on 4 vCPUs (AMD EPYC).", "Our DFT code, r²SCAN single point, 36 runs: from 13 s (10 atoms, 162 k-points, light settings) to 57 s (20 atoms, 81 k-points, spin-polarised, light settings) on 4 vCPUs, summing to 16 min.", "Our DFT code, r²SCAN single point, 23 runs (spin-polarised): from 11 s (20 atoms, 100 k-points, light settings) to 90 s (40 atoms, 200 k-points) on 16 vCPUs (AMD EPYC), summing to 11 min.", "Our DFT code, r²SCAN relaxation, 8 runs: from 17 s (10 atoms, 256 k-points, spin-polarised, 4 steps) to 3.6 min (40 atoms, 81 k-points, spin-polarised, 9 steps) on 16 vCPUs (AMD EPYC), summing to 7.3 min.", "Our DFT code, r²SCAN relaxation (10 atoms, 64 k-points, spin-polarised, 6 steps): 47 s on 4 vCPUs (AMD EPYC).", "Our DFT code, r²SCAN single point with band energies (40 atoms, 200 k-points, bands at 64 k-points, spin-polarised): 3.5 min on 16 vCPUs (AMD EPYC).", "Our DFT code, r²SCAN single point with density of states (40 atoms, 49 k-points, 392-point k-mesh for the density of states, spin-polarised): 85 s on 16 vCPUs (AMD EPYC).", "Our DFT code, r²SCAN+SOC single point with density of states (40 atoms, 49 k-points, 392-point k-mesh for the density of states): 5.6 min on 16 vCPUs (AMD EPYC).", "Together these used 8.8 vCPU-hours."]}}